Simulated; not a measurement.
{"material": "amorphous SiO₂/largely crystalline HfO₂ with an oxide layer of 75% V and 25% Ti", "family": "dipole layers between amorphous silica and largely crystalline hafnia", "design": {"dopant": "V", "codopant": "Ti", "share": 25}, "added_cations_1e14_per_cm2": {"Ti": 1.81, "V": 5.44}, "method": "Learned potentials made this structure. NEP89 quenched the two films, and PET-MAD relaxed them, and then, with every mass set to 25 u, melted the middle of the stack at 5000 K, held it at 3200 K for 4.5 ps, cooled it to 1400 K in 9 ps and then to 100 K, and relaxed it. r²SCAN at 500 eV (PAW, Γ point, dipole correction) then relaxed it for up to 12 steps, towards 0.12 eV/Å. Atoms tagged 0 stayed where the potentials put them, and those tagged 2 moved as one body. The undoped stacks' and crystalline oxides' values were calculated beforehand in the DFT code, with the same PAW files. A threshold shift is the vacuum step of a blank, which is the same stack with a layer of HfO₂, less this stack's.", "check_against_measurements": "This method missed its check: for six elements, differences between mean shifts were 0.32 V off, where 0.25 was allowed and predicting no change gives 0.44. That supports a large change's direction, and not its size. The other quantities are unchecked. Measured with Ti alone, in other stacks: about +0.25 V for 1 nm of its oxide (Maeng et al., Applied Physics Letters 96, 082905, 2010). No measured shift was compared for V.", "limits": "There is no silicon channel, gate metal or fixed charge, and the layer was put at the interface by hand. The potentials have no explicit long-range electrostatics. PET-MAD's energies favour large dipoles more than r²SCAN's do, so it probably exaggerates differences between layers. The slab's free faces can set its gap. The melt's height is fixed by an assumed volume for each oxide, which the added thickness mostly repeats.", "note": "This is one small glass. Its step scatters from glass to glass by 0.6 to 1.2 V, depending on the layer, so only the mean of many is a prediction. A state's shares are as the DFT code divides it among the atoms, and another division would give other shares.", "zero_of_the_shifts": "The blank only adds HfO₂ to HfO₂, which should shift nothing, yet its vacuum step lies 0.26 ± 0.05 V from that of the stack with no layer, for an unknown cause. So the zero of these shifts is unsure by about that much, and those from the blank were mostly more negative than the measured ones. This layer's mean shift is negative from the blank and positive from the stack with no layer, so the calculation doesn't show which way it moves a threshold.", "threshold_shift_of_all_cells_V": {"mean": -0.222, "standard_error": 0.061, "cells": 125, "mean_from_the_stack_with_no_layer": 0.061}, "r2SCAN": {"vacuum_step_hafnia_less_silica_eV": 0.447, "slab_gap_eV": 0.783, "highest_filled_state_shares": {"Si": 0.0, "O": 0.95, "Hf": 0.05, "V": 0.0, "Ti": 0.0}, "lowest_empty_state_shares": {"Si": 0.01, "O": 0.27, "Hf": 0.02, "V": 0.7, "Ti": 0.0}, "threshold_shift_V": -2.225, "largest_force_left_eV_per_angstrom": 0.111, "dopants": {"Ti": {"effective_coordination_number": 4.17, "oxygen_bond_angstrom": 1.831, "share_of_its_oxygens_on_Si": 0.78, "share_of_its_oxygens_on_Hf": 0.22}, "V": {"effective_coordination_number": 3.75, "oxygen_bond_angstrom": 1.721, "share_of_its_oxygens_on_Si": 0.3, "share_of_its_oxygens_on_Hf": 0.52}}, "Si_O_Si_bridges": 39, "oxygens_on_one_Si": 19, "O_O_bonds": 0}, "structure_from_the_learned_potentials": {"cell_angstrom": [10.5, 10.5, 30.0], "elements": "Si O O Si O O O O O O O O O O Si O O O O Si O Si O Si O O O Si O O Si O Si Si O O O O O Si O O Si Si Si Si Si O O O O O O Si Si O O O Si Si Si Si O O O O O O Si Si O O O O O Hf O O Hf Hf O O O Hf Hf O Hf O Hf O O Hf O O O O O O O O O O Hf Hf O Hf O Hf Hf Hf O O Hf O O O O O O O O Hf O O O O O O Hf O O Hf O Hf Hf O Hf O Hf Hf Hf O O O V O V Ti O O O O O O V O O O Ti O O V O V O O O O O V O", "tags": "011000001100101101111111010100100110011011101011111001101100001100000110122221121212221222111222221221211121111121112211121121211222111122212122111111111111111111111111111", "positions_angstrom": [[5.218, 5.362, 8.043], [1.585, 7.289, 12.256], [8.199, 3.601, 9.425], [4.324, 3.213, 6.154], [1.137, 1.319, 5.97], [6.629, 0.207, 6.172], [0.399, 10.289, 8.124], [4.559, 6.758, 7.484], [3.493, 3.274, 10.015], [9.872, 3.4, 12.095], [2.836, 3.386, 5.512], [2.194, 7.564, 6.7], [0.879, 8.585, 10.147], [7.838, 1.337, 8.29], [2.303, 2.403, 9.305], [8.072, 6.23, 9.569], [4.456, 1.588, 6.283], [8.891, 8.967, 9.596], [4.569, 9.759, 10.693], [1.086, 1.159, 14.939], [5.308, 5.573, 9.608], [3.959, 10.209, 9.276], [2.842, 0.868, 9.328], [4.754, 2.956, 10.988], [0.028, 6.51, 5.552], [8.677, 0.519, 13.285], [10.154, 7.907, 7.705], [0.406, 8.149, 11.643], [5.563, 3.87, 5.278], [4.366, 4.037, 7.577], [1.3, 6.446, 17.652], [4.326, 9.26, 6.332], [7.028, 4.199, 5.98], [9.002, 4.983, 9.103], [8.745, 8.599, 14.424], [3.38, 8.829, 8.696], [7.637, 2.713, 6.188], [6.267, 7.046, 11.562], [2.244, 1.079, 13.749], [1.472, 2.885, 6.249], [5.344, 4.286, 11.763], [6.068, 0.315, 12.847], [7.55, 0.352, 12.157], [0.607, 7.782, 6.382], [2.455, 5.956, 12.422], [0.201, 0.11, 6.503], [9.619, 9.784, 13.806], [4.249, 1.968, 12.187], [0.085, 10.408, 14.927], [3.951, 9.596, 13.412], [0.607, 7.638, 14.878], [1.792, 2.91, 7.84], [9.182, 0.542, 6.191], [5.254, 5.799, 11.188], [7.473, 2.169, 9.629], [9.522, 5.233, 7.601], [5.895, 2.41, 9.968], [1.034, 2.571, 10.294], [10.381, 8.952, 8.937], [7.81, 1.194, 6.688], [5.103, 0.162, 6.724], [3.623, 8.076, 7.271], [10.352, 4.943, 10.003], [7.939, 1.336, 10.948], [5.194, 0.178, 8.332], [0.514, 9.245, 5.668], [6.644, 5.122, 7.275], [0.252, 3.848, 5.776], [9.777, 5.136, 6.014], [0.503, 3.902, 11.046], [9.537, 7.251, 11.606], [8.309, 4.967, 5.292], [0.211, 10.286, 21.051], [5.468, 8.621, 22.897], [5.469, 5.902, 22.713], [1.971, 7.156, 24.294], [1.97, 5.903, 22.713], [0.26, 2.508, 14.69], [3.84, 8.673, 19.342], [5.466, 1.901, 24.286], [7.232, 9.909, 21.003], [3.716, 0.608, 24.651], [2.471, 6.277, 16.412], [7.217, 9.739, 23.183], [0.218, 4.494, 23.2], [1.965, 3.376, 22.904], [9.065, 7.573, 16.13], [7.214, 3.048, 24.72], [8.964, 1.901, 24.289], [8.967, 3.379, 22.908], [7.278, 1.953, 20.824], [3.586, 3.418, 19.407], [5.538, 10.253, 19.076], [7.216, 8.303, 24.717], [1.961, 0.652, 22.7], [8.971, 5.907, 22.719], [8.964, 0.654, 22.7], [1.969, 8.623, 22.896], [3.713, 9.626, 17.154], [0.215, 3.048, 24.722], [5.466, 0.65, 22.699], [5.546, 2.914, 19.417], [3.717, 4.491, 23.193], [0.2, 8.843, 19.344], [7.46, 4.764, 20.965], [2.047, 6.184, 20.617], [3.719, 8.304, 24.715], [9.148, 5.975, 20.647], [7.503, 3.484, 19.485], [2.086, 0.794, 20.614], [7.779, 8.549, 17.112], [0.089, 3.129, 17.403], [5.468, 7.155, 24.296], [7.878, 5.982, 15.876], [3.436, 7.516, 20.873], [9.354, 2.385, 19.608], [7.214, 0.606, 24.656], [3.721, 5.859, 24.668], [2.962, 3.581, 15.802], [3.755, 10.062, 20.988], [9.084, 10.02, 19.001], [3.718, 9.739, 23.179], [0.197, 5.693, 16.474], [0.282, 4.774, 21.107], [7.218, 5.86, 24.673], [7.404, 9.273, 11.651], [8.968, 8.626, 22.905], [1.352, 5.144, 18.73], [8.834, 0.658, 20.623], [5.468, 3.375, 22.901], [0.226, 5.86, 24.676], [1.964, 1.901, 24.287], [1.58, 2.557, 19.587], [5.475, 1.009, 20.593], [5.412, 8.962, 12.171], [4.452, 1.142, 15.137], [0.219, 9.741, 23.181], [0.213, 0.606, 24.656], [8.97, 7.158, 24.301], [7.076, 8.789, 18.969], [7.217, 4.493, 23.198], [3.42, 4.682, 20.888], [3.715, 3.049, 24.717], [0.222, 8.304, 24.715], [0.117, 3.564, 18.905], [10.352, 5.241, 13.989], [3.747, 4.896, 16.219], [9.619, 3.608, 13.866], [2.209, 7.376, 18.714], [2.616, 5.694, 14.005], [7.897, 3.605, 14.572], [5.478, 7.678, 18.888], [5.386, 4.862, 15.404], [0.316, 7.38, 20.685], [3.525, 0.691, 16.738], [7.164, 3.767, 17.31], [8.417, 7.543, 19.738], [1.768, 4.676, 11.725], [8.121, 7.687, 10.641], [4.115, 4.709, 17.833], [0.08, 7.71, 17.62], [3.951, 0.822, 13.545], [3.709, 2.004, 20.872], [7.056, 4.512, 15.833], [1.845, 1.005, 16.34], [3.877, 6.44, 11.762], [3.754, 1.663, 18.035], [1.894, 9.935, 19.154], [0.064, 9.437, 12.526], [1.062, 6.091, 14.978], [9.167, 4.781, 18.964]]}, "structure_after_r2SCAN": {"cell_angstrom": [10.5, 10.5, 30.0], "elements": "Si O O Si O O O O O O O O O O Si O O O O Si O Si O Si O O O Si O O Si O Si Si O O O O O Si O O Si Si Si Si Si O O O O O O Si Si O O O Si Si Si Si O O O O O O Si Si O O O O O Hf O O Hf Hf O O O Hf Hf O Hf O Hf O O Hf O O O O O O O O O O Hf Hf O Hf O Hf Hf Hf O O Hf O O O O O O O O Hf O O O O O O Hf O O Hf O Hf Hf O Hf O Hf Hf Hf O O O V O V Ti O O O O O O V O O O Ti O O V O V O O O O O V O", "tags": "011000001100101101111111010100100110011011101011111001101100001100000110122221121212221222111222221221211121111121112211121121211222111122212122111111111111111111111111111", "positions_angstrom": [[5.218, 5.362, 8.043], [1.737, 7.469, 12.278], [8.443, 3.558, 9.46], [4.324, 3.213, 6.154], [1.137, 1.319, 5.97], [6.629, 0.207, 6.172], [0.399, 10.289, 8.124], [4.559, 6.758, 7.484], [3.617, 3.277, 9.965], [10.164, 3.736, 12.296], [2.836, 3.386, 5.512], [2.194, 7.564, 6.7], [0.899, 8.64, 10.143], [7.838, 1.337, 8.29], [2.364, 2.44, 9.321], [8.218, 6.194, 9.678], [4.456, 1.588, 6.283], [8.898, 8.961, 9.603], [4.612, 9.781, 10.705], [1.492, 1.452, 15.051], [5.39, 5.623, 9.588], [3.966, 10.21, 9.294], [2.848, 0.88, 9.338], [4.868, 3.036, 10.978], [0.028, 6.51, 5.552], [8.796, 0.565, 13.334], [10.154, 7.907, 7.705], [0.524, 8.3, 11.695], [5.563, 3.87, 5.278], [4.366, 4.037, 7.577], [2.147, 6.997, 17.879], [4.326, 9.26, 6.332], [7.028, 4.199, 5.98], [9.159, 4.986, 9.153], [9.28, 8.791, 14.66], [3.38, 8.829, 8.696], [7.637, 2.713, 6.188], [6.428, 7.072, 11.571], [2.565, 1.249, 13.808], [1.472, 2.885, 6.249], [5.367, 4.4, 11.764], [6.194, 0.38, 12.82], [7.698, 0.361, 12.19], [0.607, 7.782, 6.382], [2.663, 6.18, 12.444], [0.201, 0.11, 6.503], [9.923, 10.024, 13.892], [4.426, 2.03, 12.159], [0.357, 10.825, 14.932], [4.176, 9.687, 13.518], [1.272, 8.083, 15.016], [1.792, 2.91, 7.84], [9.182, 0.542, 6.191], [5.362, 5.896, 11.162], [7.611, 2.184, 9.653], [9.522, 5.233, 7.601], [6.062, 2.54, 9.994], [1.177, 2.705, 10.392], [10.381, 8.952, 8.937], [7.81, 1.194, 6.688], [5.103, 0.162, 6.724], [3.623, 8.076, 7.271], [10.55, 5.029, 9.993], [8.075, 1.306, 10.94], [5.194, 0.178, 8.332], [0.514, 9.245, 5.668], [6.644, 5.122, 7.275], [0.252, 3.848, 5.776], [9.777, 5.136, 6.014], [0.722, 4.083, 11.125], [9.664, 7.385, 11.721], [8.309, 4.967, 5.292], [0.927, 10.866, 21.301], [6.236, 9.243, 23.167], [6.237, 6.524, 22.982], [2.74, 7.779, 24.564], [2.738, 6.525, 22.982], [0.806, 2.894, 14.858], [4.628, 9.2, 19.616], [6.234, 2.523, 24.556], [7.986, 10.543, 21.253], [4.484, 1.23, 24.92], [3.166, 6.7, 16.497], [7.985, 10.361, 23.452], [0.986, 5.116, 23.47], [2.734, 3.998, 23.174], [9.845, 8.027, 16.434], [7.983, 3.671, 24.99], [9.733, 2.524, 24.558], [9.736, 4.002, 23.177], [7.998, 2.594, 21.129], [4.28, 3.933, 19.669], [6.3, 10.863, 19.299], [7.985, 8.925, 24.986], [2.73, 1.275, 22.969], [9.74, 6.53, 22.988], [9.733, 1.276, 22.969], [2.738, 9.246, 23.166], [4.4, 10.157, 17.39], [0.984, 3.67, 24.991], [6.234, 1.273, 22.968], [6.251, 3.444, 19.654], [4.486, 5.113, 23.462], [0.791, 9.438, 19.616], [8.216, 5.413, 21.233], [2.847, 6.763, 20.867], [4.488, 8.927, 24.985], [9.939, 6.584, 20.916], [8.204, 4.108, 19.787], [2.819, 1.294, 20.864], [8.647, 9.065, 17.438], [0.834, 3.7, 17.666], [6.237, 7.777, 24.565], [8.625, 6.446, 16.257], [4.211, 8.098, 21.162], [10.052, 3.037, 19.88], [7.983, 1.229, 24.925], [4.489, 6.482, 24.937], [3.744, 3.996, 15.898], [4.525, 10.631, 21.239], [9.781, 10.737, 19.246], [4.487, 10.362, 23.448], [0.89, 6.25, 16.723], [1.033, 5.371, 21.348], [7.987, 6.482, 24.942], [7.511, 9.275, 11.73], [9.737, 9.248, 23.174], [2.077, 5.705, 18.96], [9.572, 1.33, 20.911], [6.236, 3.998, 23.171], [0.994, 6.483, 24.946], [2.733, 2.523, 24.557], [2.269, 3.084, 19.857], [6.222, 1.591, 20.855], [5.495, 9.0, 12.185], [4.804, 1.37, 15.122], [0.988, 10.364, 23.45], [0.981, 1.229, 24.926], [9.739, 7.78, 24.571], [7.858, 9.447, 19.264], [7.986, 5.116, 23.468], [4.179, 5.236, 21.102], [4.484, 3.671, 24.986], [0.991, 8.926, 24.984], [0.846, 4.162, 19.165], [10.885, 5.662, 14.243], [4.45, 5.329, 16.407], [10.153, 4.033, 14.095], [3.241, 7.773, 18.854], [3.03, 6.002, 14.0], [8.508, 4.057, 14.89], [6.325, 8.255, 19.22], [6.1, 5.467, 15.649], [1.145, 7.948, 20.887], [4.028, 1.148, 16.879], [7.816, 4.276, 17.611], [9.329, 8.275, 20.035], [2.016, 4.876, 11.742], [8.23, 7.686, 10.724], [4.763, 5.149, 18.02], [0.986, 8.282, 17.875], [4.258, 0.938, 13.589], [4.422, 2.535, 21.089], [7.734, 5.03, 16.148], [2.31, 1.233, 16.412], [4.03, 6.681, 11.672], [4.301, 2.225, 18.084], [2.612, 10.39, 19.435], [0.276, 9.629, 12.552], [1.665, 6.52, 15.168], [9.889, 5.404, 19.213]]}, "run_times": ["melt and quench of 2 cells with the learned potential PET-MAD, 64 runs (171 atoms): 2,806 to 5,474 s each on 4 vCPUs (AMD EPYC, Intel Xeon).", "r²SCAN relaxation, 127 runs (171 atoms): 115 to 875 s each on 16 vCPUs (AMD EPYC, Intel Xeon).", "HSE06 single point, 4 runs (171 atoms): 516 to 1,240 s each on 16 vCPUs (AMD EPYC, Intel Xeon)."]}